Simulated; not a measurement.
{"formula": "SrPtZnGe2", "space_group": "I-4m2", "property": "optical response and colour of a metal", "method": {"name": "r²SCAN", "program": "dft", "known_error": "In our tests on 21 metals, its reflectance near 633 nm missed the measured one by 4 percentage points in the median, but by 19 to 28 in copper, TiN and AuAl₂, and in an earlier test by 38 in VN."}, "notes": ["The spectrum is that of independent particles, without local fields or spin–orbit coupling. The free electrons' damping isn't calculated, but taken as 0.1 eV. The transitions between bands are smeared by 0.1 eV, and their lifetimes, which would smooth peaks and dips, are left out.", "A reflectance is a flat surface's at normal incidence, and the colour is that of its mirror reflection in daylight. They and ε are means over polarisations. The film is free-standing and has that mean ε, and the sunlight is AM1.5G. The sphere is far smaller than the wavelength, and a value for a range is a mean over photon energy. The dip is the lowest clear local minimum from 390 to 750 nm, and its place is only rough.", "The lowest plasmon is taken as the first energy at which ε₁ rises through zero with an ε₂ under 2, or under 5 if that zero is sharp. The strongest peak of energy loss can lie far higher. Over 8 eV ε₁ often grazes zero, so the plasmon can be many eV wide, and another zero could have counted. Its energy hasn't been tested against measurement."], "values": {"unscreened_plasma_energy_of_free_electrons_eV": 5.1, "least_unscreened_plasma_energy_over_polarisations_eV": 4.91, "polarisation_of_plasmon_and_onset": "none, as they are those of the mean ε", "lowest_plasmon_eV": 14.21, "interband_onset_eV": null, "reflectance_percent": {"450 nm": 52, "550 nm": 43, "633 nm": 39, "650 nm": 38}, "permittivity_at_633_nm": {"ε1": 5.4, "ε2": 12}, "dip_in_reflectance": {"wavelength_nm": 720, "reflectance_percent": 32}, "interband_ε2": {"0.5 eV": 35, "0.75 eV": 26, "1 eV": 19, "1.25 eV": 12, "1.5 eV": 7.7, "2 eV": 12, "3 eV": 15, "5 eV": 6.7}, "colour_CIELAB": {"L*": 71, "a*": -2, "b*": -9, "C*": 9}, "sunlight_absorbed_by_an_opaque_piece_percent": 46, "daylight_through_a_10_nm_film_percent": 32, "width_of_hyperbolic_range_eV": 0.0, "absorption_of_a_small_sphere_in_water_um2_per_um3": {"400 to 700 nm": 14, "700 to 1350 nm": 11}, "mean_interband_ε2_from_800_to_2500_nm": 19}, "structure": {"cell": {"a": 4.306, "c": 10.629}, "sites": [["Sr", "2a", 0, 0, 0], ["Pt", "2c", 0, 0.5, 0.25], ["Zn", "2d", 0, 0.5, 0.75], ["Ge", "4e", 0, 0, 0.3784]], "relaxed_in": "r²SCAN", "starting_structure": "a calculated one from the Alexandria database"}, "ground_state": {"method": "r²SCAN", "program": "dft", "energy_above_hull_meV_per_atom": 41, "magnetic_order": "none"}, "notes_on_the_results": {"notes": ["The free electrons' plasma energy is 5.10 eV (4.9 across c and 5.5 along c). The mean ε₁ first rises through zero at 1.61 eV, but with an ε₂ of 7.5 that is too damped to count as a plasmon. The lowest zero that is sharp, or has little loss, is the plasmon at 14.21 eV.", "Up to 8 eV, the mean ε₂ of the transitions between bands has local peaks of 36 at 0.4 eV and 18 at 2.7 eV. It is already over 1 at 0.3 eV, the lowest energy that is looked at, so no onset is given. A clear window, in which it stays under 1 just above the plasmon, is looked for only where the plasmon lies under 5 eV.", "At 633 nm, by axis, ε is 5.8 + 9.1i across c and 4.4 + 18i along c. Depending on the polarisation, it reflects 34% across c and 49% along c, a contrast of 15 points.", "Between 0.5 and 5 eV, a small sphere of it in water absorbs with its most prominent peak at 1.56 eV, where its cross-section for each volume is 21 μm² per μm³ and ε is −2.1 + 7.4i for the polarisation that absorbs most. By 5 eV that cross-section has risen further, to 65. The sphere's plasmon needs ε₁ near −3.5 and a small ε₂.", "From 2.21 eV to 3.04 eV, ε₁ is negative for one polarisation and positive for another, and that is the widest of several such stretches. But to count as hyperbolic it has to be larger in size than ε₂ in both, and no such range is 0.05 eV wide. Within that stretch it comes nearest at 2.74 eV, where ε is 5.2 + 21i across c and −3.4 + 13i along c."]}, "run_times": {"this_property": ["r²SCAN single point with independent-particle optics (5 atoms, 576 k-points, 74 bands, k·p interpolation between the k-points): 49 s on 4 vCPUs (AMD EPYC)."]}}